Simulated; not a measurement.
{"material": "amorphous B₀.₉Ba₀.₁O₁.₂₄N₀.₁₄ on Ga₂AsSb", "family": "amorphous insulators on silicon, germanium and other cubic channels", "design": {"channel": "Ga2AsSb", "host": "B", "guest": "Ba", "share": 0.1, "nitrogen": 0.1}, "what": "one periodic stack of amorphous B₀.₉Ba₀.₁O₁.₂₄N₀.₁₄ and Ga₂AsSb(001), with two interfaces", "formula": "Ba8Ga48As20B68N12O104Sb20", "method": "A stack is periodic, with two abrupt interfaces on Ga₂AsSb(001), and has no native oxide, interlayer, hydrogen or fixed charge. Both of the channel's faces end in Ga. The insulator has just enough extra anions to take the electrons of the faces' cut bonds. The channel is an unstrained, ordered cell of eight atoms, and not a random alloy. The insulator was melted and quenched between the faces by the learned potential PET-MAD, with every mass set to 25 u, under restraints that keep the channel whole, its back bonds free of anions, the anions apart and the film unpolarised. Then r²SCAN relaxed it for up to about eight steps at one k-point, with the channel's inner planes held, and lined up the two sides by the potentials at their atoms. The insulator's edges are medians over 6 cells of the glass alone, which PET-MAD quenched and r²SCAN relaxed. They are from PBE0 with 1/ε∞ of exact exchange, in one snapshot of PET-MAD's zero-point and 300 K vibrations. The channel's edges are HSE06's at r²SCAN's lattice, with the valence edge raised as spin–orbit coupling raises r²SCAN's. The code is our DFT code, but for the channel's lattice and spin–orbit shift and the glass's ε∞, which are VASP's.", "check_against_measurements": {"summary": "This method failed its check, against internal photoemission from one group on 12 channels and photoemission from seven groups on silicon. Between channels, a change in the insulator's conduction edge over the channel's valence edge was 0.68 eV off (root mean square), where 0.5 was allowed and predicting no change gives 0.70. A change of insulator was 0.69 eV off for electrons, against 0.64, and 0.87 for holes, against 0.92. Without silica, both were about twice as far off as predicting no change. Against internal photoemission, the conduction edges of insulators other than silica lay 0.5 eV too low on silicon, on average, and 0.5 eV too high on germanium. Barriers for holes were 0.7 eV too high on average, and Al₂O₃'s and HfO₂'s on silicon 0.9 to 2.3 eV too high. Nine of the alloy channels weren't compared, SiGe among them. The channel's gap, which the barrier for electrons subtracts, is unchecked, as are the density, the permittivity and the bonds.", "properties": {}}, "caveats": ["The potential feels no long-range field, and it sets where the ions near the interface end up, and so the interface's dipole. Melting eight pairs again in r²SCAN moved their mean barriers by up to 0.7 eV, and the standard errors leave that out.", "A stack has a gap if r²SCAN gives it over 0.3 eV at its one k-point. The others are averaged in, and the mean is unsound if they are the majority.", "By our own rule, a cell is partly crystallised if its cations' strongest Bragg peak is over half a perfect crystal's. Glassy ones have 0.15 to 0.4 of it, and some lie between.", "The hybrid's gaps of these glasses can miss those of real films by about 2 eV either way. Silica's is 9.9 eV against a measured 8.9 (Afanas'ev and Stesmans, 2000)."], "this_stack": {"electron_barrier_ev": 2.901, "hole_barrier_ev": 4.813, "r2scan_gap_at_one_k_point_ev": 1.245}, "mean_of_all_stacks": {"electron_barrier_ev": 3.363, "hole_barrier_ev": 4.351, "percent_with_a_gap": 100.0}, "partly_crystallised": false, "strongest_bragg_peak_of_the_cations": 0.108, "mean_atom_of_the_channel_faces": {"bonds_to_insulator_anions": 2.062, "bonds_to_insulator_cations": 0.062, "bonds_along_the_face": 0.0, "share_with_under_four_bonds": 0.0}, "largest_force_left_ev_angstrom": 0.13, "quench_ps": 14.7, "structure_from_learned_potential": {"lattice_angstrom": [[11.814, 0.0, 0.0], [0.0, 11.814, 0.0], [0.0, 0.0, 35.128]], "sites_fractional": [["Ga", 0.0275, 0.0032, 0.4149], ["Ga", 0.2707, 0.2831, 0.4148], ["Ga", 0.986, 0.5581, 0.4406], ["Ga", 0.2219, 0.7199, 0.4175], ["Ga", 0.543, 0.0006, 0.4173], ["Ga", 0.7884, 0.2874, 0.4239], ["Ga", 0.5248, 0.5231, 0.4249], ["Ga", 0.7086, 0.7436, 0.4146], ["As", 0.1231, 0.3842, 0.3792], ["Sb", 0.3905, 0.1264, 0.3808], ["As", 0.1356, 0.8721, 0.3765], ["Sb", 0.376, 0.615, 0.378], ["As", 0.6362, 0.3844, 0.3841], ["Sb", 0.8749, 0.1257, 0.3797], ["As", 0.6191, 0.8716, 0.3705], ["Sb", 0.8756, 0.6362, 0.3818], ["Ga", 0.0161, 0.2525, 0.3381], ["Ga", 0.2508, 0.0064, 0.3368], ["Ga", 0.0113, 0.7523, 0.3366], ["Ga", 0.2375, 0.4943, 0.336], ["Ga", 0.5161, 0.2548, 0.3383], ["Ga", 0.7425, 0.0034, 0.3353], ["Ga", 0.5003, 0.7429, 0.3343], ["Ga", 0.7472, 0.5034, 0.3385], ["As", 0.125, 0.125, 0.2943], ["Sb", 0.375, 0.375, 0.2943], ["As", 0.125, 0.625, 0.2943], ["Sb", 0.375, 0.875, 0.2943], ["As", 0.625, 0.125, 0.2943], ["Sb", 0.875, 0.375, 0.2943], ["As", 0.625, 0.625, 0.2943], ["Sb", 0.875, 0.875, 0.2943], ["Ga", 0.0087, 0.0, 0.2522], ["Ga", 0.2413, 0.25, 0.2522], ["Ga", 0.0087, 0.5, 0.2522], ["Ga", 0.2413, 0.75, 0.2522], ["Ga", 0.5087, 0.0, 0.2522], ["Ga", 0.7413, 0.25, 0.2522], ["Ga", 0.5087, 0.5, 0.2522], ["Ga", 0.7413, 0.75, 0.2522], ["As", 0.125, 0.375, 0.2102], ["Sb", 0.375, 0.125, 0.2102], ["As", 0.125, 0.875, 0.2102], ["Sb", 0.375, 0.625, 0.2102], ["As", 0.625, 0.375, 0.2102], ["Sb", 0.875, 0.125, 0.2102], ["As", 0.625, 0.875, 0.2102], ["Sb", 0.875, 0.625, 0.2102], ["Ga", 0.0087, 0.25, 0.1681], ["Ga", 0.2413, 0.0, 0.1681], ["Ga", 0.0087, 0.75, 0.1681], ["Ga", 0.2413, 0.5, 0.1681], ["Ga", 0.5087, 0.25, 0.1681], ["Ga", 0.7413, 0.0, 0.1681], ["Ga", 0.5087, 0.75, 0.1681], ["Ga", 0.7413, 0.5, 0.1681], ["As", 0.125, 0.125, 0.1261], ["Sb", 0.375, 0.375, 0.1261], ["As", 0.125, 0.625, 0.1261], ["Sb", 0.375, 0.875, 0.1261], ["As", 0.625, 0.125, 0.1261], ["Sb", 0.875, 0.375, 0.1261], ["As", 0.625, 0.625, 0.1261], ["Sb", 0.875, 0.875, 0.1261], ["Ga", 0.0096, 0.0001, 0.0845], ["Ga", 0.2512, 0.2427, 0.083], ["Ga", 0.009, 0.5, 0.087], ["Ga", 0.2475, 0.7505, 0.082], ["Ga", 0.5078, 0.002, 0.0831], ["Ga", 0.7404, 0.2541, 0.0835], ["Ga", 0.5088, 0.4979, 0.083], ["Ga", 0.7444, 0.7485, 0.0862], ["As", 0.132, 0.3834, 0.049], ["Sb", 0.3736, 0.1144, 0.0355], ["As", 0.1286, 0.8848, 0.0409], ["Sb", 0.3794, 0.6216, 0.0395], ["As", 0.6324, 0.3839, 0.0398], ["Sb", 0.8793, 0.1307, 0.0445], ["As", 0.644, 0.8848, 0.0463], ["Sb", 0.8809, 0.6285, 0.0449], ["Ga", 0.0199, 0.2615, 0.0088], ["Ga", 0.1938, 0.0366, 0.9932], ["Ga", 0.0305, 0.7384, 0.0046], ["Ga", 0.2135, 0.5161, 0.0024], ["Ga", 0.5122, 0.2559, 0.0005], ["Ga", 0.7541, 0.0076, 0.0003], ["Ga", 0.5305, 0.7594, 0.0091], ["Ga", 0.7359, 0.5367, 0.9992], ["O", 0.4915, 0.3374, 0.8938], ["O", 0.6455, 0.8528, 0.9501], ["B", 0.5746, 0.9986, 0.7212], ["B", 0.7665, 0.857, 0.828], ["O", 0.5856, 0.9145, 0.6955], ["O", 0.0718, 0.2101, 0.7868], ["O", 0.6416, 0.0686, 0.813], ["N", 0.7942, 0.0301, 0.5663], ["B", 0.1786, 0.6948, 0.4817], ["B", 0.5021, 0.6412, 0.6187], ["B", 0.0876, 0.6052, 0.9425], ["O", 0.2025, 0.7863, 0.7055], ["O", 0.1539, 0.2042, 0.8417], ["B", 0.1318, 0.2769, 0.8116], ["B", 0.911, 0.7189, 0.6601], ["O", 0.7477, 0.8098, 0.7151], ["B", 0.6706, 0.7373, 0.9462], ["B", 0.4937, 0.0009, 0.6055], ["B", 0.353, 0.3656, 0.6438], ["B", 0.0561, 0.6421, 0.764], ["B", 0.1858, 0.0377, 0.6494], ["B", 0.7124, 0.0639, 0.6046], ["O", 0.7405, 0.6081, 0.7166], ["O", 0.272, 0.7967, 0.5633], ["O", 0.9136, 0.1619, 0.644], ["O", 0.4035, 0.4408, 0.6708], ["O", 0.9563, 0.3617, 0.9732], ["B", 0.9913, 0.0998, 0.6242], ["B", 0.3189, 0.8963, 0.5757], ["B", 0.885, 0.0496, 0.9381], ["O", 0.9479, 0.7719, 0.9625], ["Ba", 0.1736, 0.5869, 0.6503], ["B", 0.6375, 0.8133, 0.7028], ["B", 0.3618, 0.1529, 0.6385], ["B", 0.4153, 0.0296, 0.4823], ["B", 0.4628, 0.4275, 0.8115], ["O", 0.8259, 0.4714, 0.819], ["O", 0.6773, 0.0154, 0.4451], ["O", 0.4758, 0.4961, 0.4758], ["B", 0.8175, 0.9345, 0.5935], ["O", 0.0071, 0.3841, 0.4972], ["O", 0.1238, 0.6134, 0.7316], ["B", 0.2859, 0.5588, 0.8667], ["O", 0.9146, 0.6527, 0.5774], ["N", 0.3341, 0.8498, 0.9207], ["B", 0.8255, 0.2288, 0.9174], ["B", 0.6299, 0.612, 0.7048], ["O", 0.2965, 0.1712, 0.5324], ["O", 0.4135, 0.7122, 0.6307], ["B", 0.8255, 0.228, 0.6286], ["B", 0.5563, 0.2046, 0.7284], ["B", 0.6332, 0.9712, 0.7921], ["O", 0.157, 0.3887, 0.8089], ["O", 0.7284, 0.1779, 0.6167], ["B", 0.6487, 0.9317, 0.9194], ["B", 0.3375, 0.2187, 0.4956], ["B", 0.4226, 0.6304, 0.9123], ["N", 0.9788, 0.5913, 0.787], ["B", 0.2071, 0.9045, 0.7], ["Ba", 0.1928, 0.3736, 0.5559], ["O", 0.463, 0.9494, 0.4598], ["O", 0.6755, 0.2631, 0.8212], ["O", 0.5678, 0.5155, 0.6998], ["O", 0.9264, 0.4024, 0.4353], ["O", 0.7901, 0.4725, 0.955], ["O", 0.9114, 0.7043, 0.699], ["Ba", 0.9132, 0.7825, 0.5118], ["B", 0.7564, 0.2004, 0.7451], ["O", 0.3409, 0.2765, 0.9333], ["B", 0.1512, 0.1486, 0.4631], ["B", 0.873, 0.3939, 0.9495], ["B", 0.7147, 0.1512, 0.8234], ["O", 0.4336, 0.0695, 0.6291], ["O", 0.869, 0.3418, 0.9126], ["O", 0.5375, 0.5441, 0.6336], ["B", 0.41, 0.4011, 0.4715], ["O", 0.2523, 0.2958, 0.7223], ["B", 0.3277, 0.3587, 0.9621], ["O", 0.6028, 0.654, 0.4383], ["B", 0.8947, 0.0412, 0.8306], ["N", 0.9089, 0.1429, 0.9201], ["O", 0.817, 0.7127, 0.6373], ["O", 0.9227, 0.5659, 0.4928], ["O", 0.266, 0.0017, 0.5708], ["O", 0.0709, 0.0474, 0.6474], ["O", 0.1717, 0.9745, 0.944], ["B", 0.6362, 0.1421, 0.9421], ["B", 0.8997, 0.5253, 0.801], ["B", 0.2084, 0.6987, 0.5544], ["B", 0.8939, 0.8487, 0.9422], ["N", 0.1192, 0.626, 0.9789], ["B", 0.2799, 0.7685, 0.8962], ["O", 0.3522, 0.4245, 0.7993], ["O", 0.2791, 0.7444, 0.4697], ["B", 0.4419, 0.4454, 0.882], ["O", 0.5247, 0.2098, 0.9462], ["B", 0.6222, 0.3007, 0.7889], ["O", 0.3757, 0.3339, 0.5021], ["B", 0.1861, 0.0052, 0.7655], ["O", 0.7803, 0.7572, 0.8485], ["B", 0.4109, 0.8089, 0.9484], ["O", 0.2073, 0.6068, 0.5757], ["B", 0.8207, 0.2042, 0.509], ["O", 0.5788, 0.7145, 0.6971], ["O", 0.8795, 0.8415, 0.5857], ["O", 0.2293, 0.9379, 0.6633], ["B", 0.0179, 0.023, 0.4945], ["O", 0.4095, 0.3735, 0.9882], ["O", 0.9949, 0.0893, 0.5864], ["O", 0.2472, 0.1341, 0.6435], ["O", 0.0075, 0.055, 0.8319], ["O", 0.2691, 0.3983, 0.6219], ["Ba", 0.1098, 0.2728, 0.9143], ["B", 0.9389, 0.4031, 0.6405], ["O", 0.999, 0.9527, 0.4643], ["N", 0.6502, 0.2426, 0.7521], ["B", 0.3554, 0.2855, 0.7241], ["O", 0.7081, 0.9368, 0.5094], ["O", 0.8509, 0.161, 0.7403], ["B", 0.9481, 0.5452, 0.5836], ["O", 0.9658, 0.5022, 0.619], ["O", 0.5425, 0.3813, 0.7876], ["N", 0.1898, 0.9823, 0.7298], ["Ba", 0.05, 0.2126, 0.7083], ["N", 0.3209, 0.6565, 0.8891], ["Ba", 0.4863, 0.7428, 0.4948], ["O", 0.9007, 0.1962, 0.5372], ["O", 0.6776, 0.8708, 0.8036], ["B", 0.737, 0.0331, 0.5291], ["O", 0.4171, 0.1438, 0.4769], ["O", 0.1814, 0.0379, 0.8003], ["Ba", 0.7024, 0.47, 0.8814], ["O", 0.7168, 0.6991, 0.9131], ["B", 0.9267, 0.3503, 0.4702], ["N", 0.8359, 0.2745, 0.4761], ["O", 0.768, 0.9705, 0.6261], ["O", 0.5721, 0.9755, 0.7593], ["N", 0.1135, 0.6481, 0.4505], ["O", 0.481, 0.5325, 0.9086], ["B", 0.9166, 0.0878, 0.5553], ["O", 0.8752, 0.8249, 0.904], ["O", 0.0983, 0.1077, 0.4947], ["O", 0.2315, 0.4207, 0.9608], ["O", 0.0622, 0.5841, 0.9086], ["O", 0.7452, 0.8252, 0.4585], ["B", 0.4545, 0.2723, 0.9228], ["O", 0.2345, 0.2305, 0.4682], ["O", 0.7118, 0.2221, 0.9211], ["O", 0.3594, 0.9869, 0.5138], ["O", 0.9572, 0.0032, 0.5265], ["O", 0.9994, 0.7402, 0.6357], ["O", 0.6143, 0.0395, 0.9216], ["O", 0.0955, 0.7583, 0.7674], ["Ba", 0.0139, 0.7413, 0.8502], ["O", 0.3816, 0.3769, 0.4347], ["O", 0.2315, 0.5619, 0.832], ["B", 0.2489, 0.4559, 0.8143], ["B", 0.1492, 0.7294, 0.7334], ["O", 0.1288, 0.1201, 0.427], ["O", 0.4022, 0.2593, 0.645], ["O", 0.8576, 0.9308, 0.8279], ["O", 0.1751, 0.8271, 0.8918], ["O", 0.1181, 0.1685, 0.9826], ["O", 0.4971, 0.4719, 0.845], ["B", 0.899, 0.738, 0.6068], ["O", 0.5443, 0.7072, 0.5882], ["O", 0.8238, 0.1341, 0.8335], ["O", 0.4613, 0.7049, 0.9388], ["B", 0.304, 0.0574, 0.539], ["O", 0.4334, 0.8539, 0.9823], ["B", 0.5015, 0.4992, 0.6684], ["O", 0.6664, 0.125, 0.9813], ["B", 0.7638, 0.7918, 0.8885], ["B", 0.9656, 0.4825, 0.5144], ["B", 0.4618, 0.7832, 0.6026], ["O", 0.32, 0.4518, 0.8778], ["O", 0.4625, 0.2725, 0.7286], ["B", 0.8011, 0.7067, 0.7115], ["O", 0.9784, 0.4774, 0.5532], ["B", 0.2226, 0.9001, 0.9221], ["O", 0.1456, 0.6996, 0.5197], ["O", 0.5987, 0.0268, 0.594], ["B", 0.0963, 0.1185, 0.8161], ["N", 0.8555, 0.9582, 0.9584], ["O", 0.6515, 0.6711, 0.9789], ["B", 0.709, 0.9312, 0.4686], ["O", 0.8435, 0.3424, 0.6276], ["N", 0.4322, 0.8953, 0.5919], ["O", 0.0042, 0.3817, 0.6698], ["O", 0.6888, 0.8886, 0.8863], ["O", 0.7271, 0.1341, 0.5107], ["O", 0.5578, 0.1075, 0.7082]]}, "structure_after_r2scan": {"lattice_angstrom": [[11.814, 0.0, 0.0], [0.0, 11.814, 0.0], [0.0, 0.0, 35.128]], "sites_fractional": [["Ga", 0.0189, 0.9989, 0.4143], ["Ga", 0.2596, 0.282, 0.413], ["Ga", 0.9715, 0.5515, 0.438], ["Ga", 0.2126, 0.715, 0.4177], ["Ga", 0.5227, 0.9979, 0.4163], ["Ga", 0.7763, 0.2825, 0.4214], ["Ga", 0.5183, 0.5167, 0.4228], ["Ga", 0.6988, 0.7441, 0.4134], ["As", 0.1145, 0.3861, 0.3788], ["Sb", 0.3819, 0.1287, 0.3796], ["As", 0.131, 0.8687, 0.377], ["Sb", 0.3691, 0.6147, 0.3782], ["As", 0.6302, 0.3815, 0.3825], ["Sb", 0.8698, 0.1237, 0.3791], ["As", 0.608, 0.8716, 0.3699], ["Sb", 0.8665, 0.6389, 0.3809], ["Ga", 0.0127, 0.2505, 0.3377], ["Ga", 0.2469, 0.0033, 0.3366], ["Ga", 0.0084, 0.7496, 0.3362], ["Ga", 0.2344, 0.4922, 0.3356], ["Ga", 0.5133, 0.2525, 0.3372], ["Ga", 0.7381, 0.0002, 0.3354], ["Ga", 0.4956, 0.7387, 0.3337], ["Ga", 0.7439, 0.5021, 0.3378], ["As", 0.125, 0.125, 0.2943], ["Sb", 0.375, 0.375, 0.2943], ["As", 0.125, 0.625, 0.2943], ["Sb", 0.375, 0.875, 0.2943], ["As", 0.625, 0.125, 0.2943], ["Sb", 0.875, 0.375, 0.2943], ["As", 0.625, 0.625, 0.2943], ["Sb", 0.875, 0.875, 0.2943], ["Ga", 0.0087, 0.0, 0.2522], ["Ga", 0.2413, 0.25, 0.2522], ["Ga", 0.0087, 0.5, 0.2522], ["Ga", 0.2413, 0.75, 0.2522], ["Ga", 0.5087, 0.0, 0.2522], ["Ga", 0.7413, 0.25, 0.2522], ["Ga", 0.5087, 0.5, 0.2522], ["Ga", 0.7413, 0.75, 0.2522], ["As", 0.125, 0.375, 0.2102], ["Sb", 0.375, 0.125, 0.2102], ["As", 0.125, 0.875, 0.2102], ["Sb", 0.375, 0.625, 0.2102], ["As", 0.625, 0.375, 0.2102], ["Sb", 0.875, 0.125, 0.2102], ["As", 0.625, 0.875, 0.2102], ["Sb", 0.875, 0.625, 0.2102], ["Ga", 0.0087, 0.25, 0.1681], ["Ga", 0.2413, 0.0, 0.1681], ["Ga", 0.0087, 0.75, 0.1681], ["Ga", 0.2413, 0.5, 0.1681], ["Ga", 0.5087, 0.25, 0.1681], ["Ga", 0.7413, 0.0, 0.1681], ["Ga", 0.5087, 0.75, 0.1681], ["Ga", 0.7413, 0.5, 0.1681], ["As", 0.125, 0.125, 0.1261], ["Sb", 0.375, 0.375, 0.1261], ["As", 0.125, 0.625, 0.1261], ["Sb", 0.375, 0.875, 0.1261], ["As", 0.625, 0.125, 0.1261], ["Sb", 0.875, 0.375, 0.1261], ["As", 0.625, 0.625, 0.1261], ["Sb", 0.875, 0.875, 0.1261], ["Ga", 0.009, 0.0002, 0.0844], ["Ga", 0.2505, 0.2418, 0.0833], ["Ga", 0.0065, 0.5016, 0.0868], ["Ga", 0.247, 0.7496, 0.0821], ["Ga", 0.5066, 0.002, 0.0829], ["Ga", 0.7403, 0.2524, 0.0838], ["Ga", 0.5078, 0.4977, 0.0833], ["Ga", 0.7438, 0.7489, 0.086], ["As", 0.1286, 0.3812, 0.0493], ["Sb", 0.3687, 0.1117, 0.0348], ["As", 0.1259, 0.8826, 0.0399], ["Sb", 0.3755, 0.6177, 0.0392], ["As", 0.6294, 0.3809, 0.0397], ["Sb", 0.8759, 0.1277, 0.0437], ["As", 0.6404, 0.883, 0.0454], ["Sb", 0.8764, 0.627, 0.0436], ["Ga", 0.0155, 0.2602, 0.0091], ["Ga", 0.1875, 0.0333, 0.9923], ["Ga", 0.0246, 0.7378, 0.0035], ["Ga", 0.2097, 0.5123, 0.0027], ["Ga", 0.5046, 0.2557, 0.0013], ["Ga", 0.7507, 0.004, 0.9994], ["Ga", 0.5244, 0.7559, 0.0094], ["Ga", 0.7305, 0.5297, 0.9994], ["O", 0.4742, 0.3273, 0.8933], ["O", 0.6365, 0.8447, 0.9498], ["B", 0.5302, 0.9726, 0.719], ["B", 0.7449, 0.8432, 0.827], ["O", 0.532, 0.8896, 0.6925], ["O", 0.042, 0.2103, 0.7836], ["O", 0.6188, 0.0522, 0.8067], ["N", 0.7601, 0.035, 0.5641], ["B", 0.1625, 0.68, 0.4809], ["B", 0.4641, 0.6336, 0.6063], ["B", 0.0796, 0.5974, 0.9436], ["O", 0.1665, 0.7829, 0.7022], ["O", 0.1177, 0.1965, 0.8396], ["B", 0.0943, 0.2739, 0.8112], ["B", 0.8721, 0.7217, 0.6556], ["O", 0.6987, 0.7907, 0.7108], ["B", 0.659, 0.7286, 0.9461], ["B", 0.4571, 0.9948, 0.5988], ["B", 0.3089, 0.3531, 0.6335], ["B", 0.0221, 0.6421, 0.762], ["B", 0.1455, 0.0352, 0.6468], ["B", 0.6743, 0.0629, 0.6009], ["O", 0.7065, 0.5895, 0.7049], ["O", 0.2246, 0.7966, 0.5618], ["O", 0.872, 0.1651, 0.6417], ["O", 0.368, 0.4283, 0.6584], ["O", 0.9518, 0.3567, 0.9717], ["B", 0.9516, 0.1024, 0.623], ["B", 0.2804, 0.894, 0.5704], ["B", 0.8744, 0.041, 0.9352], ["O", 0.9478, 0.7672, 0.9593], ["Ba", 0.1187, 0.5653, 0.6484], ["B", 0.5895, 0.7905, 0.6976], ["B", 0.3243, 0.1426, 0.6309], ["B", 0.383, 0.0251, 0.4787], ["B", 0.4239, 0.4058, 0.8102], ["O", 0.8054, 0.4657, 0.8208], ["O", 0.6569, 0.0143, 0.4435], ["O", 0.4693, 0.4899, 0.4742], ["B", 0.7816, 0.9372, 0.5902], ["O", 0.9839, 0.3859, 0.4973], ["O", 0.0848, 0.6116, 0.7285], ["B", 0.2637, 0.5494, 0.8687], ["O", 0.8756, 0.6573, 0.5733], ["N", 0.3195, 0.8385, 0.9214], ["B", 0.8157, 0.2208, 0.9151], ["B", 0.5967, 0.5897, 0.6923], ["O", 0.2749, 0.1715, 0.5304], ["O", 0.3933, 0.7133, 0.6237], ["B", 0.7807, 0.2277, 0.627], ["B", 0.5072, 0.1839, 0.7229], ["B", 0.6098, 0.95, 0.7887], ["O", 0.1157, 0.3868, 0.8123], ["O", 0.6852, 0.1758, 0.6151], ["B", 0.6366, 0.923, 0.919], ["B", 0.3197, 0.2177, 0.4939], ["B", 0.4098, 0.6221, 0.9106], ["N", 0.9472, 0.5913, 0.7856], ["B", 0.1706, 0.9003, 0.6957], ["Ba", 0.1691, 0.379, 0.5461], ["O", 0.4382, 0.945, 0.4581], ["O", 0.645, 0.247, 0.8137], ["O", 0.5421, 0.4922, 0.683], ["O", 0.9135, 0.3964, 0.434], ["O", 0.7809, 0.4628, 0.9549], ["O", 0.8716, 0.7023, 0.6943], ["Ba", 0.8984, 0.7862, 0.5079], ["B", 0.7087, 0.1848, 0.7382], ["O", 0.3302, 0.2652, 0.9348], ["B", 0.1316, 0.1536, 0.4618], ["B", 0.8656, 0.3864, 0.9488], ["B", 0.6895, 0.1375, 0.817], ["O", 0.3919, 0.0539, 0.624], ["O", 0.8605, 0.3336, 0.912], ["O", 0.4945, 0.5315, 0.6184], ["B", 0.4015, 0.3963, 0.4699], ["O", 0.2142, 0.3153, 0.7133], ["B", 0.3202, 0.3528, 0.9622], ["O", 0.5995, 0.6458, 0.4363], ["B", 0.8698, 0.0303, 0.8255], ["N", 0.8978, 0.1335, 0.9164], ["O", 0.7775, 0.72, 0.6329], ["O", 0.9, 0.5669, 0.4899], ["O", 0.2305, 0.0008, 0.5661], ["O", 0.0309, 0.054, 0.6473], ["O", 0.1629, 0.9732, 0.9425], ["B", 0.6278, 0.1353, 0.9411], ["B", 0.8737, 0.5223, 0.8014], ["B", 0.1788, 0.6895, 0.5542], ["B", 0.8852, 0.8412, 0.9406], ["N", 0.115, 0.6224, 0.9792], ["B", 0.2637, 0.7592, 0.897], ["O", 0.3108, 0.4104, 0.8006], ["O", 0.2633, 0.7326, 0.4711], ["B", 0.4226, 0.4336, 0.8804], ["O", 0.5166, 0.2023, 0.9459], ["B", 0.579, 0.279, 0.7836], ["O", 0.3632, 0.331, 0.5005], ["B", 0.1616, 0.0059, 0.7606], ["O", 0.7621, 0.7455, 0.8478], ["B", 0.401, 0.7988, 0.9478], ["O", 0.1798, 0.6023, 0.5777], ["B", 0.7915, 0.209, 0.5078], ["O", 0.5383, 0.6901, 0.6885], ["O", 0.8458, 0.8464, 0.5818], ["O", 0.1838, 0.9314, 0.6585], ["B", 0.9926, 0.0326, 0.4931], ["O", 0.4075, 0.3735, 0.9857], ["O", 0.9597, 0.0889, 0.5855], ["O", 0.2118, 0.1279, 0.6406], ["O", 0.9828, 0.0421, 0.8235], ["O", 0.2138, 0.3822, 0.6171], ["Ba", 0.1008, 0.2653, 0.9156], ["B", 0.8878, 0.4066, 0.6378], ["O", 0.9869, 0.9544, 0.4645], ["N", 0.6015, 0.2232, 0.7459], ["B", 0.3146, 0.2887, 0.7149], ["O", 0.6778, 0.9392, 0.5081], ["O", 0.8055, 0.153, 0.7324], ["B", 0.9019, 0.5483, 0.5808], ["O", 0.9036, 0.5079, 0.6169], ["O", 0.4909, 0.3504, 0.7837], ["N", 0.1607, 0.9814, 0.7249], ["Ba", 0.0096, 0.2196, 0.7055], ["N", 0.3042, 0.647, 0.8895], ["Ba", 0.4764, 0.7311, 0.4903], ["O", 0.8653, 0.2042, 0.5381], ["O", 0.6551, 0.8528, 0.8022], ["B", 0.7055, 0.0374, 0.5265], ["O", 0.3955, 0.1397, 0.4752], ["O", 0.1622, 0.0434, 0.7949], ["Ba", 0.6826, 0.4539, 0.884], ["O", 0.7011, 0.6885, 0.9124], ["B", 0.9074, 0.3488, 0.4695], ["N", 0.8144, 0.2753, 0.4747], ["O", 0.7284, 0.9687, 0.6227], ["O", 0.5461, 0.9459, 0.7563], ["N", 0.101, 0.6378, 0.4486], ["O", 0.4677, 0.5246, 0.9044], ["B", 0.8826, 0.0935, 0.5538], ["O", 0.8588, 0.8142, 0.9029], ["O", 0.0665, 0.1236, 0.4927], ["O", 0.2234, 0.4134, 0.9614], ["O", 0.0525, 0.5722, 0.91], ["O", 0.7267, 0.8257, 0.4585], ["B", 0.4429, 0.2623, 0.9232], ["O", 0.2149, 0.2361, 0.4673], ["O", 0.7013, 0.2155, 0.9184], ["O", 0.309, 0.9852, 0.5063], ["O", 0.9247, 0.0143, 0.5238], ["O", 0.9612, 0.7418, 0.6317], ["O", 0.6043, 0.0316, 0.9209], ["O", 0.0652, 0.7568, 0.765], ["Ba", 0.9978, 0.7215, 0.8538], ["O", 0.3735, 0.3719, 0.4332], ["O", 0.2015, 0.5537, 0.8352], ["B", 0.212, 0.4486, 0.8169], ["B", 0.1138, 0.727, 0.7304], ["O", 0.1213, 0.1149, 0.4264], ["O", 0.3651, 0.2502, 0.6308], ["O", 0.8322, 0.9206, 0.8258], ["O", 0.1613, 0.8206, 0.8914], ["O", 0.1117, 0.1653, 0.9823], ["O", 0.4712, 0.4498, 0.8416], ["B", 0.8614, 0.7428, 0.6026], ["O", 0.4965, 0.6961, 0.5735], ["O", 0.7995, 0.1245, 0.8267], ["O", 0.4521, 0.6961, 0.9366], ["B", 0.2684, 0.0565, 0.5342], ["O", 0.4266, 0.845, 0.981], ["B", 0.4669, 0.4831, 0.6535], ["O", 0.6654, 0.1208, 0.9794], ["B", 0.7466, 0.7808, 0.8879], ["B", 0.9366, 0.4849, 0.5129], ["B", 0.4281, 0.7788, 0.5926], ["O", 0.2998, 0.442, 0.8783], ["O", 0.4174, 0.2561, 0.7183], ["B", 0.7597, 0.6932, 0.7049], ["O", 0.9392, 0.4788, 0.5521], ["B", 0.211, 0.894, 0.9219], ["O", 0.1244, 0.6754, 0.5184], ["O", 0.562, 0.025, 0.589], ["B", 0.0695, 0.1139, 0.8116], ["N", 0.8481, 0.9507, 0.9566], ["O", 0.6433, 0.664, 0.9788], ["B", 0.6862, 0.9311, 0.4675], ["O", 0.7931, 0.3429, 0.6272], ["N", 0.3985, 0.8913, 0.5827], ["O", 0.9616, 0.3873, 0.6654], ["O", 0.6714, 0.8776, 0.8854], ["O", 0.698, 0.138, 0.5079], ["O", 0.5032, 0.0804, 0.7071]]}, "definitions": "The barrier for holes is the channel's valence edge less the insulator's, and that for electrons is the insulator's conduction edge less the channel's. By our own rule, the glass's valence edge passes over one filled level for every 20 anions, which in oxides usually puts it 0.2 to 0.7 eV under the highest, and with nitrogen can put it further. Its conduction edge passes over up to as many empty levels that are spread over fewer than ten atoms.", "run_times": ["r²SCAN and HSE06 on the channel's crystal in our DFT code (8 atoms): 91 s on 16 vCPUs (AMD EPYC).", "melt, quench and vibrations of the glass with PET-MAD, 6 runs (129 atoms): 4,871 to 5,123 s each on 4 vCPUs (AMD EPYC).", "r²SCAN relaxation of the glass in our DFT code, 6 runs (129 atoms): 512 to 1,041 s each on 16 vCPUs (AMD EPYC, Intel Xeon).", "levels of the glass in our DFT code, once with HSE06 and twice with dielectric-dependent PBE0, 6 runs (129 atoms): 366 to 731 s each on 16 vCPUs (AMD EPYC, Intel Xeon).", "melt and quench of the insulator on the channel with PET-MAD, 10 runs (280 atoms): 645 to 3,245 s each on 16 vCPUs (AMD EPYC, Intel Xeon).", "r²SCAN relaxation of the stack in our DFT code, 10 runs (280 atoms): 314 to 651 s each on 16 vCPUs (AMD EPYC, Intel Xeon)."]}